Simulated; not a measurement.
{"step": "C• + H₂O → C–OH + H", "site": "a dangling bond on C, backed by three C (a C on a Si site of the top layer)", "place": "0.9 Å into the 4H-SiC from interface 1, the Si face, (0001), of 4H-SiC under SiO₂", "stack": "SiO₂ on the polar faces of 4H-SiC (model 4)", "series": ["a molecule that passivates one dangling bond and frees an H atom (at H183, a dangling bond on C, backed by three C (a C on a Si site of the top layer)) in a stack of SiO₂ on the polar faces of 4H-SiC (model 4), by the molecule"], "model": "The clean cell has 280 atoms and is 11.1 × 11.1 Å in the plane. It repeats 15 Å of 4H-SiC and 11 Å of amorphous SiO₂, with no vacuum. In the plane the 4H-SiC has r²SCAN's lattice constant (a = 3.078 Å). The film is one small, fully bonded network of about 2.3 g/cm³, which stands in for the glass. Interface 1 has 11 Si–O bonds to the film, with one C adatom on a hollow between three Si (the H3 site) and one C atom on a Si site of the top plane. Interface 2 has six C–Si and three C–O bonds to the film. The cell is one of 48 networks that were annealed by switching bonds under a model of springs, with eight H atoms on chosen sorts of site. The learned potential PET-MAD relaxed the lowest, and r²SCAN chose among eight for a low energy, a clean gap, a small field in the channel and a usual density. The cell was aged until 47 anneals and pushes with PET-MAD proposed nothing that r²SCAN put 0.01 eV lower. r²SCAN then relaxed its atoms and its period. A real interface has many local structures, and this is only one.", "method": "Plane-wave PAW DFT in our DFT code, with waves that fade out about a cutoff of 510 eV and end at 561, the one k-point (¼, ¼, ¼) and 0.01 eV of Gaussian smearing. A model of springs sketched routes for this step, with its possible partners and the sides from which they meet. A learned potential followed those, and proposed 2 routes. The meta-GGA r²SCAN took a single point at each one's top, and relaxed the ends of each, with all atoms free in a fixed lattice. It ran a climbing-image nudged elastic band of five inner images on 1 of them. The screened hybrid HSE06 then relaxed that route's ends and band again. The values in the double range-separated hybrid HISS and the long-range corrected hybrid LC-ωPBE are single points on HSE06's structures. The values in r²SCAN+rVV10 and the GGA RPBE are single points on r²SCAN's structures. The periodic images of each stage's fitted dipole are removed by this study's own model of layered dielectrics. Every functional's start, top and end were solved with a search for lower electronic states. This is one step at one site of one model, and another mechanism can be lower. The energies have no vibrations, tunnelling or temperature.", "known_errors": "Against 10 measured activation energies of H₂'s reaction with dangling bonds and of the H's loss, with zero-point terms, HSE06 was 0.35 eV off on average (16% of their size). That missed our marks, but beat predicting no change between like cases. The others' mean misses were: HISS 0.36 eV (17%), r²SCAN 0.39 eV (18%). At the Si and Ge of a channel, its barriers counted from H₂ in the gas were on average 0.33 eV too low (21%), and its energies to free an H atom 0.48 eV too high (18%). Some of the measured barriers count from H₂ dissolved in the oxide, which could move that first error by 0.1 eV (6%) either way. Those are all in Si, SiGe, SiC or SiO₂, and no other material's, passivant's or step's energy was checked. In 162 cases drawn at random, a wider search from another seed found a top over 0.1 eV lower in r²SCAN for 11, by up to 1.05 eV (65% of its barrier). In 124 cases, VASP's r²SCAN barrier on the same structures differed by 0.01 eV on average (0.9%). A site alone was relaxed once from the clean stack's structure, with no search for lower forms. ", "conventions": "The reaction energy is the end's less the start's. Each is this route's own local minimum, with the reactants or the products side by side, and their lowest form can lie well under it. Atoms keep their numbers in the clean stack, but for added ones and the site's own H, which follow those, and z runs across the layers. Each near atom is given in one periodic image, so a bond may cross the cell's edge. An IAO charge is an atom's charge in our DFT code's intrinsic atomic orbitals.", "bonds_in_HSE06": {"broken": ["O281–H283"], "formed": ["C169–O281"]}, "barrier_eV": {"HSE06": 2.4, "HISS": 2.62, "LC-ωPBE": 2.55, "r²SCAN": 2.27, "r²SCAN+rVV10": 2.23, "RPBE": 2.25}, "reverse_barrier_eV": {"HSE06": 0.87, "HISS": 1.08, "LC-ωPBE": 1.15, "r²SCAN": 0.71, "r²SCAN+rVV10": 0.71, "RPBE": 0.61}, "reaction_energy_eV": {"HSE06": 1.53, "HISS": 1.54, "LC-ωPBE": 1.4, "r²SCAN": 1.56, "r²SCAN+rVV10": 1.52, "RPBE": 1.64}, "eV over the neutral dangling bond alone and H₂O in the gas": {"start": {"HSE06": 0.21, "HISS": 0.13, "LC-ωPBE": 0.18, "r²SCAN": -0.06, "r²SCAN+rVV10": -0.31, "RPBE": 0.69}, "top": {"HSE06": 2.61, "HISS": 2.75, "LC-ωPBE": 2.72, "r²SCAN": 2.21, "r²SCAN+rVV10": 1.92, "RPBE": 2.94}, "end": {"HSE06": 1.74, "HISS": 1.67, "LC-ωPBE": 1.57, "r²SCAN": 1.5, "r²SCAN+rVV10": 1.21, "RPBE": 2.33}}, "agreement_of_the_functionals": {"spread_of_the_barrier": "0.39 eV, or 16% of HSE06's barrier", "all_give_the_reaction_energy_one_sign": true}, "paths": {"HSE06": {"distance_along_it_angstrom": [0.0, 0.73, 1.58, 2.42, 3.06, 3.8, 4.41], "uncorrected_energy_eV": [0.0, 0.08, 0.3, 0.48, 2.4, 1.59, 1.53], "lengths_angstrom": {"C169–O281": [3.36, 3.06, 2.62, 2.34, 1.64, 1.39, 1.39], "O281–H283": [0.96, 0.96, 0.96, 0.95, 1.31, 2.17, 2.64]}}, "r²SCAN": {"distance_along_it_angstrom": [0.0, 0.78, 1.57, 2.26, 2.97, 3.56, 4.24], "uncorrected_energy_eV": [0.0, 0.1, 0.28, 0.41, 2.27, 1.63, 1.56], "lengths_angstrom": {"C169–O281": [3.34, 3.02, 2.61, 2.39, 1.66, 1.41, 1.4], "O281–H283": [0.97, 0.96, 0.96, 0.96, 1.34, 2.06, 2.59]}}}, "hydrogen's_vibrations_in_r²SCAN": {"moving_atoms_with_all_others_held": ["H283"], "harmonic_modes_per_cm": {"start": [511, 1206, 3621], "top": ["960i", 445, 780], "end": [250, 357, 472]}, "zero_point_energy_to_add_eV": {"barrier": {"H": -0.255, "D": -0.18}, "reverse_barrier": {"H": 0.009, "D": 0.006}, "reaction_energy": {"H": -0.264, "D": -0.187}}}, "rates": {"about": "Estimates as (kT/h) exp(−barrier/kT), with any zero-point term above, and with no entropy or tunnelling. They are for atoms that already lie as at that end, so the supply of a reactant isn't in them. A barrier under 0.15 eV has none, nor has a path with no top between its ends, or an end that is held or that lies over a dip. The isotope ratio is from the harmonic partition functions of the modes above. An error of 0.1 eV is a factor of 18 at 125 °C, and of 6 at 400 °C.", "forward at 125 °C": {"log10_per_second": {"HSE06": -14.2, "HISS": -17.0, "LC-ωPBE": -16.1, "r²SCAN": -12.6, "r²SCAN+rVV10": -12.1, "RPBE": -12.3}, "spread_in_decades": 4.9, "rate_over_that_with_D_for_every_moving_H": 8.2}, "forward at 400 °C": {"log10_per_second": {"HSE06": -2.9, "HISS": -4.6, "LC-ωPBE": -4.0, "r²SCAN": -1.9, "r²SCAN+rVV10": -1.6, "RPBE": -1.8}, "spread_in_decades": 3.0, "rate_over_that_with_D_for_every_moving_H": 3.4}, "reverse at 125 °C": {"log10_per_second": {"HSE06": 1.8, "HISS": -0.9, "LC-ωPBE": -1.8, "r²SCAN": 3.8, "r²SCAN+rVV10": 3.8, "RPBE": 5.1}, "spread_in_decades": 6.9, "rate_over_that_with_D_for_every_moving_H": 1.3}, "reverse at 400 °C": {"log10_per_second": {"HSE06": 6.6, "HISS": 5.0, "LC-ωPBE": 4.5, "r²SCAN": 7.8, "r²SCAN+rVV10": 7.8, "RPBE": 8.5}, "spread_in_decades": 4.0, "rate_over_that_with_D_for_every_moving_H": 1.4}}, "electrons_in_HSE06": {"gap of 4H-SiC, eV": 3.13, "start": {"iao_charges": {"O281": -0.76, "H282": 0.38, "H283": 0.38, "C169": -0.01}, "hirshfeld_spins": {"C169": 0.55}, "localised orbitals over the valence edge of 4H-SiC": [{"eV": 0.94, "spin": "up", "filling": 1.0, "largest_shares": {"C169": 0.4, "C152": 0.07, "C153": 0.07, "C155": 0.07}}, {"eV": 3.3, "spin": "down", "filling": 0.0, "largest_shares": {"C169": 0.28}}]}, "top": {"iao_charges": {"O281": -0.57, "H282": 0.39, "H283": 0.06, "C169": 0.19}, "hirshfeld_spins": {"H283": 0.39, "C169": 0.19, "O281": 0.1}, "localised orbitals over the valence edge of 4H-SiC": [{"eV": 2.43, "spin": "up", "filling": 1.0, "largest_shares": {"H283": 0.45, "C169": 0.17, "O281": 0.11}}]}, "end": {"iao_charges": {"O281": -0.55, "H282": 0.38, "H283": 0.01, "C169": 0.29}, "hirshfeld_spins": {"H283": 0.77}, "localised orbitals over the valence edge of 4H-SiC": [{"eV": -1.02, "spin": "up", "filling": 1.0, "largest_shares": {"H283": 0.24}}]}}, "ends_in_HSE06": {"start": [{"atom": "O281", "bonds_angstrom": {"H282": 0.96, "H283": 0.962}, "bond_angles_degrees": [104.5]}, {"atom": "H282", "bonds_angstrom": {"O281": 0.96}}, {"atom": "H283", "bonds_angstrom": {"O281": 0.962}}, {"atom": "C169", "bonds_angstrom": {"C153": 1.574, "C155": 1.58, "C152": 1.581}, "bond_angles_degrees": [117.2, 117.6, 117.9]}], "end": [{"atom": "O281", "bonds_angstrom": {"H282": 0.963, "C169": 1.395}, "bond_angles_degrees": [110.4]}, {"atom": "H282", "bonds_angstrom": {"O281": 0.963}}, {"atom": "H283", "bonds_angstrom": {}}, {"atom": "C169", "bonds_angstrom": {"O281": 1.395, "C152": 1.635, "C155": 1.647, "C153": 1.664}, "bond_angles_degrees": [102.4, 107.2, 109.6, 111.6, 111.9, 113.5]}]}, "near_atoms_in_HSE06_angstrom": {"start": {"H283": [0.14, -0.96, -0.02], "O281": [-0.16, -0.12, 0.33], "H282": [-0.05, 0.49, -0.4], "O264": [-2.07, -1.5, -1.02], "O280": [2.21, 1.12, 1.17], "O249": [-0.21, 2.33, 1.46], "O246": [1.22, -2.3, -0.89], "C169": [0.33, 0.72, -2.89], "Si190": [1.06, 1.61, 2.18], "O225": [-2.55, 1.13, -0.91], "Si214": [-2.99, -0.34, -0.33], "O229": [0.38, 0.48, 3.07], "O271": [-2.97, -0.41, 1.26], "C152": [-0.05, -0.8, -3.12], "O226": [2.76, -1.46, 1.06], "Si177": [1.17, -2.19, -2.54], "O234": [3.47, 0.09, -0.85], "Si202": [2.44, -2.72, 0.12], "O252": [0.5, -2.09, 2.96], "C153": [-0.79, 1.79, -3.17], "O241": [-0.62, 3.56, -0.98], "Si194": [-0.22, -0.85, 3.69], "C155": [1.83, 1.15, -3.12], "O233": [2.21, 3.06, -0.97], "Si173": [2.36, 2.92, -2.6], "Si137": [-0.09, -0.98, -5.07], "Si138": [-0.93, 1.94, -5.09], "Si140": [2.02, 1.21, -5.06], "C124": [0.34, 0.72, -5.73]}, "top, those over 0.1 Å from the start": {"H283": [0.0, 0.0, 0.0], "O281": [0.32, 0.55, -1.14], "H282": [0.84, 1.29, -0.8], "O264": [-1.99, -1.43, -0.99], "C169": [0.34, 0.7, -2.77]}, "end, those over 0.1 Å from the start": {"H283": [-0.23, -0.93, 0.76], "O281": [0.35, 0.6, -1.3], "H282": [0.81, 1.35, -0.91], "O264": [-2.0, -1.43, -1.0], "O280": [2.09, 1.03, 1.1], "C169": [0.35, 0.7, -2.69]}}, "run_times": ["r²SCAN relaxation in our DFT code (280 atoms): 35 s on 16 vCPUs (AMD EPYC).", "r²SCAN single point with a search for lower states in our DFT code, 5 runs (279 to 282 atoms): 120 to 180 s each on 16 vCPUs (AMD EPYC, Intel Xeon).", "sketches of the reaction's routes from a model of springs: 3 s on 2 vCPUs (AMD EPYC).", "searches for saddles and their ends with a learned potential, and not DFT (282 atoms): 96 s on one shared H100.", "r²SCAN single point in our DFT code, 2 runs (282 atoms): 53 to 66 s each on 16 vCPUs (AMD EPYC).", "r²SCAN relaxation of a reaction's end in our DFT code, 5 runs (279 to 282 atoms): 138 to 290 s each on 16 vCPUs (AMD EPYC, Intel Xeon).", "r²SCAN elastic band in our DFT code (282 atoms): 1,365 s on 16 vCPUs (AMD EPYC).", "HSE06 relaxation in our DFT code (280 atoms): 266 s on 16 vCPUs (AMD EPYC).", "HSE06 single point with a search for lower states in our DFT code, 2 runs (279 to 280 atoms): 27 to 32 s each on one H200.", "HSE06 relaxation of a reaction's end in our DFT code, 2 runs (282 atoms): 1,007 to 1,733 s each on 16 vCPUs (Intel Xeon).", "HSE06 elastic band in our DFT code (282 atoms): 8,986 s on 32 vCPUs (AMD EPYC 9755).", "HSE06 single point with a search for lower states in our DFT code, 3 runs (282 atoms): 34 to 37 s each on one H100.", "HSE06 relaxation of a reaction's end in our DFT code (279 atoms): 21 s on one H200.", "HISS single point with a search for lower states in our DFT code, 3 runs (282 atoms): 63 to 77 s each on one H100.", "HISS single point with a search for lower states in our DFT code, 2 runs (279 to 280 atoms): 42 to 51 s each on one H200.", "RPBE single point with a search for lower states in our DFT code, 5 runs (279 to 282 atoms): 58 to 145 s each on 16 vCPUs (AMD EPYC, Intel Xeon).", "r²SCAN+rVV10 single point with a search for lower states in our DFT code, 5 runs (279 to 282 atoms): 80 to 368 s each on 16 vCPUs (AMD EPYC, Intel Xeon).", "LC-ωPBE single point with a search for lower states in our DFT code, 3 runs (282 atoms): 63 to 80 s each on one H100.", "LC-ωPBE single point with a search for lower states in our DFT code, 2 runs (279 to 280 atoms): 65 to 71 s each on one H200.", "r²SCAN displacements of hydrogen in our DFT code, 3 runs (282 atoms): 441 to 958 s each on 16 vCPUs (Intel Xeon)."]}